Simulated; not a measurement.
{"formula": "Bi2FePd3O8", "space_group": "P-1", "property": "lattice thermal conductivity", "of": {"temperature_K": 300}, "method": {"name": "the phonons' Boltzmann equation with three-phonon, four-phonon and isotope scattering but none by electrons or spins, and wave-like tunnelling between branches, on forces from r²SCAN+U", "program": "The DFT code, phono3py 4.13 and FourPhonon 1.3, with our own scripts for the force constants", "known_error": "In our test on six metals, against the lattice's part in published calculations that have the electrons' scattering, three came within 15% and three were about 2 to 4 times too high, and four carbides and nitrides that we checked for their high values were 4 to 9 times too high."}, "notes": ["The crystal is taken as perfectly ordered, and any mixing of its elements on one kind of site, as in a solid solution, would usually lower the conductivity, and greatly if their masses differ widely.", "The conductivity is a mean over directions, for the perfect lattice as it is at 0 K, whether or not that survives to this temperature.", "The force constants were fitted to the forces in 142 randomly displaced supercells, without the long-range forces of Born charges, which need a gap.", "The forces are those of the ferromagnetic state that was calculated, at 0 K. Heat that the spins carry is left out, and so is their scattering of phonons. That scattering would lower the lattice's part, above all where the spins are disordered.", "The strongest bonds set the cubic forces' share, which says little of a loosely held atom.", "The carriers' medians are weighted by the heat that each mode carries, and that of the free path needn't be the product of the other two. These medians follow whichever modes still carry the heat, so more scattering can raise them.", "Branches are counted from the lowest at each wavevector.", "The phonons' mesh has 567 wavevectors, and a listed mode's share of the heat is that of all its equivalent wavevectors together. The modes nearest Γ also stand for the longer waves that the mesh misses, so their shares, and those of the lowest frequencies, depend on the mesh.", "Tunnelling between branches is in the conductivity, and is left out of the shares of the heat and of the medians.", "An element's sites are numbered in the order in which the structure lists them.", "The heat capacity and the diffusivity too are the vibrations' alone.", "The supercells' electrons are smeared by 0.2 eV, which weakens any anomaly that comes from the Fermi surface.", "Wavevectors q are in the reciprocal axes of the conventional cell.", "The vibrations are calculated without spin–orbit coupling, which can shift them with such heavy atoms.", "The remaining notes are on the crystal's structure and ground state.", "r²SCAN+U can choose the wrong magnetic order, or give one to a crystal that really has none."], "caution": "Some of these results are doubtful; see the notes after them.", "values": {"conductivity_W_per_m_K": 4.8, "conductivity_by_axis_W_per_m_K": {"a": 3.6, "b": 5.3, "c": 4.8}, "principal_conductivities_W_per_m_K": [3.4, 4.8, 6.1], "isotopically_pure_conductivity_W_per_m_K": 4.8, "conductivity_in_100_nm_grains_W_per_m_K": 3.3, "conductivity_by_axis_within_one_100_nm_grain_W_per_m_K": {"a": 2.5, "b": 3.5, "c": 3.1}, "frequency_below_which_heat_is_carried_in_100_nm_grains_cm-1": {"50%": 66, "90%": 238}, "percent_of_heat_by_the_lowest_three_branches_in_100_nm_grains": 55, "lattice_thermal_diffusivity_mm2_per_s": 1.8, "isochoric_heat_capacity_MJ_per_m3_K": 2.62, "heat_carriers": {"median_free_path_nm": 33, "median_speed_km_per_s": 2.2, "median_lifetime_ps": 15, "percent_of_heat_capacity_that_carries_half_the_heat": 0.88}, "frequency_below_which_heat_is_carried_cm-1": {"50%": 48, "90%": 193}, "percent_of_heat_by_frequency_cm-1": {"0 to 50": 53, "50 to 100": 22, "100 to 150": 10, "150 to 200": 6, "200 to 250": 3, "250 to 300": 1, "300 to 350": 2, "over 350": 3}, "percent_of_heat_by_branch": {"1": 19, "2": 31, "3": 18, "4": 3, "5": 2, "6": 2, "7 to 42": 24}, "modes_that_carry_the_most_heat": [{"branch": 3, "at": "q = (0, 1/9, −1/7)", "equivalent_wavevectors": 2, "frequency_cm-1": 38, "speed_km_per_s": 4.5, "lifetime_ps": 58, "percent_of_heat": 4.0}, {"branch": 2, "at": "q = (0, 1/9, −1/7)", "equivalent_wavevectors": 2, "frequency_cm-1": 20, "speed_km_per_s": 2.7, "lifetime_ps": 110, "percent_of_heat": 2.7}, {"branch": 2, "at": "q = (0, 1/9, 0)", "equivalent_wavevectors": 2, "frequency_cm-1": 23, "speed_km_per_s": 3.0, "lifetime_ps": 84, "percent_of_heat": 2.3}, {"branch": 2, "at": "q = (0, 0, 1/7)", "equivalent_wavevectors": 2, "frequency_cm-1": 25, "speed_km_per_s": 2.9, "lifetime_ps": 71, "percent_of_heat": 2.1}, {"branch": 2, "at": "q = (1/9, −1/9, 0)", "equivalent_wavevectors": 2, "frequency_cm-1": 21, "speed_km_per_s": 2.7, "lifetime_ps": 85, "percent_of_heat": 2.0}, {"branch": 3, "at": "q = (1/9, 0, 0)", "equivalent_wavevectors": 2, "frequency_cm-1": 32, "speed_km_per_s": 4.2, "lifetime_ps": 30, "percent_of_heat": 1.7}, {"branch": 3, "at": "q = (1/9, −1/9, 0)", "equivalent_wavevectors": 2, "frequency_cm-1": 34, "speed_km_per_s": 4.3, "lifetime_ps": 27, "percent_of_heat": 1.6}, {"branch": 1, "at": "q = (0, 1/9, 0)", "equivalent_wavevectors": 2, "frequency_cm-1": 20, "speed_km_per_s": 2.6, "lifetime_ps": 74, "percent_of_heat": 1.6}], "heat_capacity_weighted_anharmonic_linewidth_percent_of_frequency": 1.7, "cubic_forces_at_classical_thermal_displacements_percent_of_harmonic": 15, "four_phonon_percent_of_heat_carrying_phonons_scattering": 7, "tunnelling_percent_of_conductivity": 6}, "structure": {"cell": {"a": 5.561, "b": 6.051, "c": 6.466, "alpha": 114.38, "beta": 96.94, "gamma": 110.21}, "sites": [["Bi", "2i", 0.3568, 0.745, 0.6522], ["Fe", "1a", 0, 0, 0], ["Pd", "1b", 0, 0, 0.5], ["Pd", "1c", 0, 0.5, 0], ["Pd", "1e", 0.5, 0.5, 0], ["O", "2i", 0.0214, 0.3681, 0.2427], ["O", "2i", 0.1434, 0.8939, 0.2278], ["O", "2i", 0.3383, 0.3578, 0.6477], ["O", "2i", 0.3764, 0.1495, 0.9935]], "relaxed_in": "r²SCAN+U (U = 2.5 eV on Fe)", "starting_structure": "a guess, made by putting other elements into another crystal's structure, and relaxing or resizing it with learned potentials"}, "ground_state": {"method": "r²SCAN+U", "program": "dft", "energy_above_hull_meV_per_atom": 0, "magnetic_order": "ferromagnetic", "kind_of_order_is_decided_in_this_method": false}, "notes_on_the_results": {"notes": ["The direction of the lowest principal value lies 23° from a.", "In r²SCAN+U the crystal has no gap, or one of under 0.1 eV. Heat that electrons carry, which is most of a good metal's, is left out, and so is their scattering of phonons. In our test, InAs, InSb and black phosphorus, whose calculated gaps are under 0.1 eV, came within 13% of their measured conductivities. Cu, TiC and θ-TaN came within 15% of the lattice's part in published calculations that have that scattering, but W was 4 times as high. Al was about 2 to 3.5 times as high as published even without it. TiN, HfN, TaC and NbC, which were checked for their high values, were 4 to 9 times as high as published lattice parts.", "The conductivity would be 8% higher without four-phonon scattering, and 1% lower in the relaxation-time approximation.", "Our own correction for the longest sound waves, which phono3py's mesh samples poorly, gives 14% of the conductivity.", "The grains' walls are taken to scatter every phonon. The conductivity in grains includes 0.27 W/(m K) of tunnelling, which was calculated again with the walls' scattering added to the modes' widths. The values by axis within one grain include tunnelling.", "Tunnelling isn't calculated again for the mean values without four-phonon scattering and with one isotope of each element, but is held at 0.27 W/(m K).", "By the fitted force constants, the lowest optical mode at Γ is 69 cm⁻¹, with 52% of its kinetic energy on Bi, 36% on Pd (15% on Pd3 and 11% on Pd2) and 11% on O; and the lowest mode of the waves that double the cell, at q = (0, 1/2, 1/2), is 46 cm⁻¹, with 93% of its kinetic energy on Bi. A mode can be low because its atoms are heavy, so these shares needn't show which atom is held most loosely.", "A separate calculation of its harmonic spectrum, by frozen waves, found no imaginary mode at its own wavevectors.", "The remaining notes are on the crystal's structure and ground state.", "The magnetic order is undecided, since the lowest states are too close to rank with confidence.", "The ground state's Fermi level lies about 0.7 eV below a gap of about 0.4 eV, with 1 hole between them for every 14 atoms.", "The crystal comes out as a metal with its U, which suits insulators: a U favours moments, and an order of charges or orbitals that would open a gap can be missed."]}, "run_times": {"this_property": ["Drawing of randomly displaced supercells: 2 s on 4 vCPUs (AMD EPYC).", "r²SCAN+U single point, 146 runs (spin-polarised): from 26 s (42 atoms, 36 k-points) to 3.0 min (70 atoms, 72 k-points) on 16 vCPUs, summing to 2.9 h.", "phono3py and FourPhonon, phonon Boltzmann transport with three-phonon scattering and randomly sampled four-phonon processes, after a fit of force constants to given forces (14 atoms, 567 three-phonon q-points): 9.5 min on 16 vCPUs (Intel Xeon).", "Together these used 49 vCPU-hours."]}}